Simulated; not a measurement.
{"formula": "Sc2NiPdC", "space_group": "P4/mmm", "property": "electric field gradients and quadrupole couplings", "method": {"name": "r²SCAN", "program": "our DFT code", "known_error": "In our tests on 74 crystals, 83 quadrupole couplings of various elements lay typically 10% from the measured ones, and within 25% four times in five, though small ones can be far off."}, "notes": ["The gradients are for atoms at rest. Vzz is the tensor's principal value of largest size. A coupling is the size of eQVzz/h, for the isotope's tabulated quadrupole moment Q (Stone, IAEA, INDC(NDS)-0833, 2021).", "The gradient at Pd is what is left of large parts that cancel. In our repeats of gradients over 0.3 × 10²¹ V/m² that passed our other checks, our DFT code's and VASP's sizes differed by over a quarter at 3 of 36 sites of Pd and 12 of 55 of Pt.", "The gradient at Ni is less sure than the known error says. In our repeats of gradients over 0.3 × 10²¹ V/m² that passed our other checks, our DFT code's and VASP's sizes differed by over a quarter at 17 of 48 sites of Ni and 12 of 44 of Ir, against 4% of all others."], "caution": "Some of these results are doubtful; see the notes after them.", "values": {"sites": {"Sc": {"Vzz_1e21_V_per_m2": -7.88, "asymmetry": 0.08, "Vzz_axis": "at right angles to c (towards a neighbouring C)", "isotope": "45Sc", "quadrupole_coupling_size_MHz": 41.9, "highest_NQR_line_MHz": 8.98}, "Ni": {"Vzz_1e21_V_per_m2": -6.7, "asymmetry": 0.0, "isotope": "61Ni", "quadrupole_coupling_size_MHz": 26.3, "highest_NQR_line_MHz": 13.1}, "Pd": {"Vzz_1e21_V_per_m2": 2.05, "asymmetry": 0.0, "isotope": "105Pd", "quadrupole_coupling_size_MHz": 32.7, "highest_NQR_line_MHz": 9.81}, "C": {"Vzz_1e21_V_per_m2": -1.54, "asymmetry": 0.0}}}, "structure": {"cell": {"a": 4.561, "c": 3.596}, "sites": [["Sc", "2e", 0, 0.5, 0.5], ["Ni", "1a", 0, 0, 0], ["Pd", "1c", 0.5, 0.5, 0], ["C", "1b", 0, 0, 0.5]], "relaxed_in": "r²SCAN", "starting_structure": "a calculated one from the Alexandria database"}, "ground_state": {"method": "r²SCAN", "program": "our DFT code", "energy_above_hull_meV_per_atom": 48, "magnetic_order": "none"}, "notes_on_the_results": {"notes": ["Among the atoms of Sc, Vzz lies along 2 different directions.", "At Ni, Pd and C, a coarser mesh of k-points may change the gradient by up to a quarter, or by 0.04 × 10²¹ V/m² where it is small."]}, "run_times": {"this_property": ["Our DFT code, r²SCAN single point with electric field gradients, 2 runs (5 atoms): 16 s (2,352 k-points) and 28 s (5,070 k-points) on 4 vCPUs (AMD EPYC)."]}}